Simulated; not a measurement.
{"formula": "Na4Pm3TbS8", "space_group": "R-3m", "property": "effective masses", "method": {"name": "r²SCAN without spin–orbit coupling or phonons, as the bare bands' conductivity masses, averaged over each edge's carriers at 300 K", "program": "Our DFT code and BoltzTraP2 26.3.1", "known_error": "We have no test with 4f electrons in the core, and in our tests against HSE06 with spin–orbit coupling, r²SCAN's mean masses were 8% off for the electrons of 12 semiconductors and 13% off for the holes of nine, which were mostly too light."}, "notes": ["A carrier's mass is the harmonic mean over directions.", "The distance to the next band is the least at one k-point, among the states within 0.1 eV of the edge.", "Real 4f levels, which are left out, can lie within the gap, and then take the place of a band edge.", "Spin–orbit coupling splits a degenerate valence top, and can make the holes' density-of-states mass lighter.", "The calculated cell is nearly 4 copies of a smaller one. That folds the bands, so the next band can be the same one, brought from another wavevector.", "The remaining notes are on the crystal's structure and ground state.", "Pm and Tb are calculated as trivalent, with their 4f electrons held in the core, so those moments and levels are left out. Their PAW files are pslibrary's, regenerated with an added f projector that was set by agreement with VASP.", "The gap in r²SCAN is usually too narrow, but the 4f levels that are left out, above all Pr's and Tb's, can really lie inside a wide gap, and make the real one narrower still."], "structure": {"cell": {"a": 8.134, "c": 19.902}, "sites": [["Na", "3a", 0, 0, 0], ["Na", "9e", 0.5, 0, 0], ["Pm", "9d", 0.5, 0, 0.5], ["Tb", "3b", 0, 0, 0.5], ["S", "6c", 0, 0, 0.245], ["S", "18h", 0.164, 0.836, 0.5774]], "relaxed_in": "r²SCAN", "starting_structure": "a calculated one from the Alexandria database"}, "values": {"electron_mass_mₑ": 0.63, "electron_masses_by_direction_mₑ": {"in the ab plane": 0.58, "along c": 0.79}, "electron_density_of_states_mass_mₑ": 0.83, "effective_density_of_conduction_states_at_300_K_per_cm3": 1.9e+19, "distance_to_the_next_conduction_band_eV": 0.03, "hole_mass_mₑ": 1.4, "hole_masses_by_direction_mₑ": {"in the ab plane": 1.6, "along c": 1.1}, "hole_density_of_states_mass_mₑ": 3.8, "effective_density_of_valence_states_at_300_K_per_cm3": 1.9e+20, "distance_to_the_next_valence_band_eV": 0.0}, "ground_state": {"method": "r²SCAN", "program": "our DFT code", "energy_above_hull_meV_per_atom": 2, "magnetic_order_without_4f_moments": "none"}, "notes_on_the_results": {"notes": ["Two bands meet at the valence top, to within 5 meV."]}, "run_times": {"this_property": ["Our DFT code, r²SCAN single point with band energies (16 atoms, 3×3×3 k-mesh, bands at 19 k-points): 17 s on 4 vCPUs (Intel Xeon).", "Our DFT code, r²SCAN single point with band energies, 5 runs (16 atoms, 3×3×3 k-mesh): from 15 s (bands at 125 k-points) to 32 s (bands at 249 k-points) on 16 vCPUs (Intel Xeon), summing to 1.8 min.", "BoltzTraP2, band interpolation and Boltzmann transport (16 atoms, 8 bands, 572 irreducible k-points): 10 s on 4 vCPUs (AMD EPYC).", "Together these used 31 vCPU-minutes."]}}